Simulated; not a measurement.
{"formula": "Rb2NaBP2", "space_group": "C2/m", "property": "refractive index and optical absorption", "method": {"name": "r²SCAN+rVV10 by independent particles, moved to HSE06's gap, without excitons, local fields, phonons or spin–orbit coupling", "program": "dft", "known_error": "In our tests on 54 crystals with direct gaps over 1.2 eV, it missed the refractive index measured below the gap by 3% on average, while Abbe numbers were about a quarter too high, and absorption near the edge was often only half the measured."}, "notes": ["Local fields, which are strong in a molecule or a molecular ion, would lower the index most along its bonds, and can halve the birefringence.", "The onsets share the error of HSE06's gap. In our tests on 150 semiconductors to which it gave 1 to 4 eV, HSE06 missed the measured gap by 0.3 eV on average, and was up to about 1 eV too narrow in ionic ones.", "The remaining notes are on the crystal's structure and ground state.", "The gap in r²SCAN+rVV10 is typically 20 to 30% too narrow, by our tests."], "values": {"refractive_index_at_long_wavelengths": 2.17, "electronic_permittivity": 4.73, "refractive_index_at_589_nm": 2.42, "refractive_index_at_589_nm_by_polarisation": {"along b": 2.05, "nearly perpendicular to the ab plane": 2.52, "at 4° from a": 2.65}, "birefringence_at_long_wavelengths": 0.378, "birefringence_at_589_nm": 0.601, "abbe_number": null, "onset_of_direct_absorption_at_1_per_μm_eV": 2.79, "onset_above_band_gap_eV": 0.27, "onset_of_direct_absorption_at_10_per_μm_eV": 2.94, "direct_absorption_at_589_nm_per_μm": 0, "efficiency_of_an_ideal_solar_cell_0.5_μm_thick_by_direct_absorption_percent": 7.5}, "structure": {"cell": {"a": 12.44, "b": 5.136, "c": 12.42, "beta": 119.77}, "sites": [["Rb", "4i", 0.0849, 0, 0.404], ["Rb", "4i", 0.3335, 0, 0.8242], ["Na", "4i", 0.3375, 0, 0.1289], ["B", "2a", 0, 0, 0], ["B", "2d", 0, 0.5, 0.5], ["P", "4i", 0.0826, 0, 0.9177], ["P", "4i", 0.3498, 0, 0.3679]], "relaxed_in": "r²SCAN+rVV10", "starting_structure": "a calculated one from the Open Quantum Materials Database"}, "ground_state": {"method": "r²SCAN+rVV10", "program": "dft", "energy_above_hull_meV_per_atom": 0, "magnetic_order": "none"}, "notes_on_the_results": {"notes": ["Every transition is moved up by 0.38 eV, which makes the least direct gap 2.62 eV, as in HSE06. The band gap in HSE06 is 2.51 eV, and without phonons nothing is absorbed between the two.", "The transition across r²SCAN+rVV10's least direct gap, at Γ, is forbidden or nearly so: its Kane energy 2|p|²/m is under 0.01 eV. The first transition at that point whose mean Kane energy is 1 eV or more lies 0.80 eV higher.", "Some polarisation reaches 1 per μm at 2.66 eV, and at 2.86 eV all of them do, a spread of 0.20 eV. The first polarisation lies along b and the last at 11° from a, 90° apart.", "Up to 10 eV, the mean ε₂, smoothed by 0.1 eV, has peaks of 7.5 at 3.5 eV, 4.1 at 5.9 eV and 4.3 at 7.2 eV.", "The mean index rises by 0.3036 from 656 to 486 nm, for an Abbe number of 4.7, which doesn't count, since the crystal absorbs at or near those wavelengths.", "Sunlight (AM1.5G) offers 6.0 mA/cm² above the band gap of 2.51 eV, of which a film 500 nm thick on a mirror, with no reflection at its front, absorbs 3.7 by direct transitions. With only the radiative loss of a perfect absorber with that gap, a film's efficiency would be 7.5%."]}, "run_times": {"this_property": ["HSE06 single point with band energies (12 atoms, 30 k-points, bands at 5 k-points): 17 s on 16 vCPUs (AMD EPYC).", "r²SCAN+rVV10 single point with independent-particle optics (12 atoms, 64 k-points, 102 bands, k·p interpolation between the k-points): 40 s on 4 vCPUs (AMD EPYC).", "r²SCAN+rVV10 single point with independent-particle optics (12 atoms, 64 k-points, 1 k-point for the optics, 23 empty bands): 30 s on 4 vCPUs (AMD EPYC).", "Together these used 9.2 vCPU-minutes."]}}